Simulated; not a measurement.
{"formula": "Ru", "space_group": "P6_3/mmc", "property": "sound speeds, the Debye temperature, and rough estimates of the thermal conductivity", "method": {"name": "Christoffel's equation for sound, starting from the crystal as relaxed in vdW-DF3-opt2", "program": "VASP 6.6.1", "run_in": "vdW-DF3-opt2", "by_quantity": ["Debye temperature, longitudinal speed of sound, transverse speed of sound: vdW-DF3-opt2, from the elastic constants"], "in_general": "The elastic constants, from strained cells in the ground state's own method, give the speeds and the Debye temperature. Cahill's model gives the conductivity of a glass, and Slack's formula a rough one for the crystal, with no scattering calculated and the anharmonicity guessed from Poisson's ratio. In our test on 51 measured crystals, with r²SCAN's elastic constants, Slack's was typically off by a factor of 2.6, either way. The ground state's own program gives the stresses. Our own scripts fit the elastic constants to them, and apply the published formulas."}, "structure": {"cell": {"a": 2.707, "c": 4.27}, "sites": [["Ru", "2c", "1/3", "2/3", 0.25]], "relaxed_in": "vdW-DF3-opt2", "starting_structure": "a measured one from the Crystallography Open Database"}, "values": {"longitudinal_sound_speed_of_a_polycrystal_in_km/s": 6.98, "shear_sound_speed_of_a_polycrystal_in_km/s": 4.07, "Debye_mean_of_the_sound_speeds_in_km/s": 4.51, "highest_sound_speed_in_any_direction_in_km/s": 7.37, "lowest_sound_speed_in_any_direction_in_km/s": 3.97, "acoustic_impedance_of_a_polycrystal_in_MRayl": 86.5, "Debye_temperature_from_the_elastic_constants_in_K": 563, "least_lattice_thermal_conductivity_at_300_K_by_Cahill's_model_in_W/(m_K)": 1.21, "lattice_thermal_conductivity_at_300_K_by_Slack's_formula_in_W/(m_K)": null}, "notes_on_the_results": {"notes": ["Sound, from the elastic constants by VASP's vdW-DF3-opt2: in a polycrystal 6.98 km/s lengthwise and 4.07 in shear, from a bulk modulus of 331 GPa, a shear modulus of 205 GPa and a density of 12.39 g/cm³. Its acoustic impedance is 86.5 MRayl.", "The three waves' speeds in km/s are 6.94, 4.03 and 3.97 along a; 7.37, 3.97 and 3.97 along c. Over all directions they range from 3.97 to 7.37.", "Debye temperature: 563 K, from a mean speed of 4.51 km/s, which is over the single crystal's directions and weights the slowest waves most.", "Cahill's model gives 1.21 W/(m K) at 300 K for the conductivity that its lattice would have as a glass, which is roughly the least that it could have.", "In vdW-DF3-opt2 it is a metal, whose electrons carry and scatter heat, so Slack's estimate is left out."]}, "run_times": {"this_calculation": ["The learned potential PET-OMat, finite-difference Hessian to precondition DFT's relaxation, 4 runs (2 atoms): 1 to 12 s each on 4 vCPUs (AMD EPYC), summing to 25 s.", "VASP, vdW-DF3-opt2 relaxation in a fixed cell for the elastic constants, 4 runs (2 atoms, 17,100 k-points): from 60 s (1 step) to 10 min (2 steps) on 16 vCPUs (AMD EPYC), summing to 20 min.", "Together these used 5.2 vCPU-hours."]}}